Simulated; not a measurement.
{"formula": "CaSb2O6", "space_group": "P-31m", "property": "phonon spectrum", "method": {"name": "harmonic phonons by finite displacements in r²SCAN", "program": "The DFT code for the forces and phonopy 4.13 for the interpolation, with our own scripts for the force constants and sums", "known_error": "In our tests of r²SCAN on insulators without moments, the highest optical frequency at Γ, without any longitudinal shift, was typically 1.3% from the measured one (91 crystals) and the entropy at 298 K 1.2% (62), with nine in ten within about 6 and 4%, but one soft polar mode was 30% too low."}, "notes": ["The force constants are from frozen waves at 8 distinct wavevectors, on a superlattice that is at least 14 Å across.", "The LO–TO splitting is from Born charges and ε∞ found by perturbation theory with r²SCAN.", "The optical frequencies at Γ are without the shift of the longitudinal modes.", "The sums over the modes are given whether or not the crystal survives to each temperature, and leave out anharmonicity and thermal expansion.", "An instability between the calculated wavevectors could be missed, as could a weak one to a uniform strain.", "The Debye temperature is that of a Debye spectrum with the same mean frequency, and can lie far from the usual one, which rests on the sound waves.", "The dispersion's lines are in the reciprocal axes of the conventional cell, and run from Γ up to the wave that doubles the primitive cell. A point with * is interpolated, which is least sure for the lowest branches, and can make a real mode imaginary. At ζ = 0 the longitudinal modes have their shift for that direction.", "The values leave out spin–orbit coupling.", "The remaining notes are on the crystal's structure and ground state.", "The gap in r²SCAN is typically 20 to 30% too narrow, by our tests."], "values": {"has_imaginary_modes": false, "highest_frequency_cm-1": 707, "optical_frequencies_at_gamma_cm-1": [142, 193, 193, 193, 236, 236, 290, 309, 309, 322, 322, 336, 514, 514, 524, 524, 555, 555, 575, 593, 661, 664, 665, 665], "highest_longitudinal_frequency_at_gamma_cm-1": 707, "frequencies_at_zone_boundary_cm-1": {"A": [70, 70, 103, 152, 176, 176, 210, 210, 265, 292, 316, 320, 320, 325, 325, 506, 506, 538, 538, 549, 549, 601, 656, 663, 663, 666, 690], "L": [73, 87, 127, 175, 186, 188, 199, 215, 232, 264, 273, 286, 296, 350, 396, 509, 513, 552, 556, 570, 597, 602, 617, 637, 669, 672, 680], "M": [79, 106, 113, 158, 169, 203, 225, 226, 228, 263, 267, 301, 302, 347, 377, 509, 515, 549, 551, 575, 582, 585, 639, 662, 666, 681, 684]}, "dispersion_cm-1": {"(ζ, 0, 0)": {"ζ = 0": [0, 0, 0, 142, 193, 193, 208, 236, 236, 290, 309, 322, 322, 336, 357, 514, 514, 524, 548, 555, 575, 593, 661, 664, 665, 665, 707], "ζ = 1/4*": [50, 67, 126, 133, 184, 186, 196, 231, 239, 276, 303, 307, 319, 335, 369, 513, 514, 543, 550, 564, 568, 592, 654, 663, 664, 668, 701], "ζ = 1/2": [79, 106, 113, 158, 169, 203, 225, 226, 228, 263, 267, 301, 302, 347, 377, 509, 515, 549, 551, 575, 582, 585, 639, 662, 666, 681, 684]}, "(ζ, ζ, 0)": {"ζ = 0": [0, 0, 0, 142, 193, 193, 208, 236, 236, 290, 309, 322, 322, 336, 357, 514, 514, 524, 548, 555, 575, 593, 661, 664, 665, 665, 707], "ζ = 1/3*": [105, 105, 114, 153, 153, 207, 218, 218, 221, 288, 288, 305, 308, 308, 382, 483, 547, 547, 548, 571, 571, 600, 645, 645, 674, 681, 681], "ζ = 1/2": [79, 106, 113, 158, 169, 203, 225, 226, 228, 263, 267, 301, 302, 347, 377, 509, 515, 549, 551, 575, 582, 585, 639, 662, 666, 681, 684]}, "(0, 0, ζ)": {"ζ = 0": [0, 0, 0, 142, 193, 193, 236, 236, 242, 300, 309, 309, 322, 322, 336, 514, 514, 524, 524, 555, 555, 593, 661, 664, 665, 665, 693], "ζ = 1/4*": [42, 42, 72, 148, 186, 186, 223, 223, 251, 293, 314, 314, 326, 326, 330, 506, 506, 535, 535, 552, 552, 597, 659, 664, 664, 664, 693], "ζ = 1/2": [70, 70, 103, 152, 176, 176, 210, 210, 265, 292, 316, 320, 320, 325, 325, 506, 506, 538, 538, 549, 549, 601, 656, 663, 663, 666, 690]}}, "density_of_states": {"bin_width_cm-1": 40, "percent_of_modes": [0, 3, 6, 5, 8, 11, 5, 10, 4, 3, 0, 0, 5, 11, 9, 3, 13, 3]}, "mean_frequency_cm-1": 390, "mean_frequency_by_element_cm-1": {"Ca": 200, "Sb": 241, "O": 471}, "debye_temperature_of_the_mean_frequency_K": 748, "widest_gap_cm-1": 82, "branch_groups": [{"branches": 15, "range_cm-1": [0, 400], "kinetic_energy_percent": {"O": 45, "Sb": 35, "Ca": 20}}, {"branches": 12, "range_cm-1": [482, 707], "kinetic_energy_percent": {"O": 93}}], "zero_point_energy_meV_per_atom": 72.5, "vibrational_free_energy_meV_per_atom": {"50 K": 72, "100 K": 71, "200 K": 63, "298 K": 48, "600 K": -31, "1000 K": -192}, "vibrational_entropy_J_per_K_mol_atoms": {"50 K": 1.0, "100 K": 4.1, "200 K": 11.2, "298 K": 17.6, "600 K": 32.2, "1000 K": 44.3}, "isochoric_heat_capacity_J_per_K_mol_atoms": {"50 K": 2.4, "100 K": 6.8, "200 K": 14.0, "298 K": 18.2, "600 K": 22.8, "1000 K": 24.1}, "isochoric_specific_heat_at_298_K_J_per_g_K": 0.433, "mean_on_site_force_constant_N_per_m": {"Ca": 104, "Sb": 611, "O": 239}, "rms_displacement_along_one_axis_at_298_K_Å": {"Ca": 0.083, "Sb": 0.064, "O": 0.082}, "rms_displacement_along_one_axis_at_0_K_Å": {"Ca": 0.048, "Sb": 0.03, "O": 0.054}, "rms_displacement_by_axis_at_298_K_Å": {"Ca": {"c": 0.076, "perpendicular to c": 0.086}, "Sb": {"c": 0.074, "perpendicular to c": 0.058}, "O": {"c": 0.086, "perpendicular to c": 0.08}}}, "structure": {"cell": {"a": 5.257, "c": 5.032}, "sites": [["Ca", "1a", 0, 0, 0], ["Sb", "2d", "1/3", "2/3", 0.5], ["O", "6k", 0.3682, 0, 0.2832]], "relaxed_in": "r²SCAN", "starting_structure": "a measured one from the Crystallography Open Database"}, "ground_state": {"method": "r²SCAN", "program": "dft", "energy_above_hull_meV_per_atom": 0, "magnetic_order": "none"}, "notes_on_the_results": {"notes": ["The zone's boundary is listed only where a wave doubles the cell. The softest mode there has 73% of its kinetic energy on Sb and 27% on O, and moves the atoms mostly perpendicular to c."]}, "run_times": {"this_property": ["r²SCAN single point, 29 runs: from 9 s (9 atoms, 96 k-points) to 37 s (18 atoms, 48 k-points) on 4 vCPUs (AMD EPYC), summing to 10 min.", "r²SCAN single point, 27 runs: from 10 s (27 atoms, 32 k-points) to 24 s (54 atoms, 16 k-points) on 16 vCPUs (AMD EPYC), summing to 8.2 min.", "r²SCAN DFPT permittivity and Born charges with their ground state (9 atoms, 96 k-points, further k-points of its own for the field's response): 30 s on 4 vCPUs (AMD EPYC).", "phonopy, phonon spectrum and thermal properties from given force constants (9 atoms): 3 s on 4 vCPUs (AMD EPYC).", "phonopy, phonon density of states from given force constants (9 atoms): 2 s on 4 vCPUs (AMD EPYC).", "phonopy, phonon dispersion from given force constants (9 atoms): 2 s on 4 vCPUs (AMD EPYC).", "Together these used 2.9 vCPU-hours."]}}